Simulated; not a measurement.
{"formula": "Bi2MgRuO6", "space_group": "P2_1/c", "property": "refractive index and optical absorption", "method": {"name": "r²SCAN by independent particles, moved to HSE06's gap, without excitons, local fields, phonons or spin–orbit coupling", "program": "dft", "known_error": "We have no test on magnets, and in our tests on 54 other crystals with direct gaps over 1.2 eV, it missed the refractive index measured below the gap by 3% on average."}, "notes": ["Spin–orbit coupling, which is left out, may change the gap and this spectrum.", "The onsets share the error of HSE06's gap. In our one test on a magnet of a 4d or 5d metal HSE06's gap was about 2 eV wider than the measured one, and in 44 magnetic insulators of 3d metals it missed by 0.7 eV on average.", "The remaining notes are on the crystal's structure and ground state.", "The magnetic orders were compared without spin–orbit coupling, which is strong on Ru, and can change which is lowest.", "r²SCAN can choose the wrong magnetic order, or give one to a crystal that really has none."], "caution": "The crystal's structure or ground state is in some doubt; see the notes after the results.", "values": {"refractive_index_at_long_wavelengths": 2.55, "electronic_permittivity": 6.5, "refractive_index_at_589_nm": 2.94, "refractive_index_at_589_nm_by_polarisation": {"at 27° from a": 2.86, "along b": 2.92, "at 60° from c": 3.05}, "birefringence_at_long_wavelengths": 0.064, "birefringence_at_589_nm": 0.191, "abbe_number": null, "onset_of_direct_absorption_at_1_per_μm_eV": 2.21, "onset_above_band_gap_eV": 0.1, "onset_of_direct_absorption_at_10_per_μm_eV": 2.31, "direct_absorption_at_589_nm_per_μm": 0, "efficiency_of_an_ideal_solar_cell_0.5_μm_thick_by_direct_absorption_percent": 17.1}, "structure": {"cell": {"a": 5.468, "b": 5.739, "c": 9.504, "beta": 123.51}, "sites": [["Bi", "4e", 0.2276, 0.0661, 0.7281], ["Mg", "2a", 0, 0, 0], ["Ru", "2d", 0.5, 0, 0.5], ["O", "4e", 0.1582, 0.0337, 0.2541], ["O", "4e", 0.1995, 0.6807, 0.0216], ["O", "4e", 0.3568, 0.223, 0.0517]], "relaxed_in": "r²SCAN", "starting_structure": "a calculated one from the Alexandria database"}, "ground_state": {"method": "r²SCAN", "program": "dft", "energy_above_hull_meV_per_atom": 24, "magnetic_order": "antiferromagnetic"}, "notes_on_the_results": {"notes": ["Every transition is moved up by 1.35 eV, which makes the least direct gap 2.20 eV, as in HSE06. The band gap in HSE06 is 2.12 eV, and without phonons nothing is absorbed between the two.", "The transition across r²SCAN's least direct gap is forbidden or nearly so: its Kane energy 2|p|²/m is under 0.01 eV. No transition at that point up to 3.0 eV higher has a mean Kane energy of 1 eV.", "The polarisations' onsets lie close together: their spread, from where one reaches 1 per μm to where all do, is 0.03 eV.", "Up to 9 eV, the mean ε₂, smoothed, has peaks of 4.3 at 2.4 eV, 3.1 at 3.1 eV and 9.6 at 7.5 eV.", "The mean index doesn't rise from 656 nm to 486, where it is 2.78 and 2.12, so it has no Abbe number.", "Sunlight (AM1.5G) offers 12.2 mA/cm² above the band gap of 2.12 eV, of which a film 500 nm thick on a mirror, with no reflection at its front, absorbs 10.2 by direct transitions. With only the radiative loss of a perfect absorber with that gap, a film's efficiency would be 17.1%. That is as uncertain as the absorption near the edge.", "The shift exceeds the gap that it corrects, so the strength of the absorption near the edge is uncertain. Where that absorption is strong, the index is uncertain too, even at long wavelengths. In a magnet one shift for all transitions is crude, and those within an ion's own shell, which colour many such crystals, are missing. With Bi, spin–orbit coupling could lower the edge by anything from almost nothing to about 1.2 eV, depending on which states form it. If p, d or f levels of Bi form a band edge, spin–orbit coupling mixes them, which can brighten a weak or forbidden transition, though not one that parity forbids.", "The remaining notes are on the crystal's structure and ground state.", "One compound that might be among its lowest competing phases, Bi₁₅Ru₁₆O₅₅ (from the Materials Project, space group Cm, with 172 atoms in its primitive cell), went uncalculated, so the energy above the hull may be too low.", "The ground state's band edges weren't searched for again with spin–orbit coupling, so its gap with that may be too wide.", "Without a U, the gap in r²SCAN of a compound with moments on an open d shell can be several times too narrow."]}, "run_times": {"this_property": ["HSE06 single point with band energies (40 atoms, 18 k-points, bands at 8 k-points, spin-polarised): 1.7 min on 32 vCPUs (AMD EPYC).", "r²SCAN single point with independent-particle optics, 2 runs (40 atoms, 80 k-points, spin-polarised): 84 s (1 k-point for the optics, 70 empty bands) and 58 min (131 empty bands) on 16 vCPUs (AMD EPYC).", "Together these used 17 vCPU-hours."]}}